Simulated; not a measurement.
{"series": "H₂S splitting across Si–O in amorphous films", "what_changes": "the film", "about": "These values are gathered from the members' own records, and the series may have further members that aren't given here. A pair of members is compared in the methods that have both. The methods disagree on it if two put it in opposite orders, each by more than any stated margin, and it's otherwise too close to tell if one is within that margin. Signs are counted likewise. A percentage is null where the mean size is within the margin. Agreement between methods doesn't show that they're right.", "quantities": [{"quantity": "the lowest top over the free gas, in eV", "methods_and_checks": ["Plane-wave PAW DFT in VASP 6.6.1, at Γ, in periodic amorphous cells with no surface, which a learned potential quenched or annealed and DFT relaxed. The learned potential PET-MAD searched the bonds, and r²SCAN+rVV10 repeated a few. The other methods are single points at its structures. A molecule H–Y splits across a bond M–X, to give M–Y and X–H. It reacts, with no second one to help it, and energies have no zero-point term. A top is a path's highest saddle, and its barrier counts from the lowest minimum found before it, inside the film. A lowest value is among the few bonds that DFT repeated, and a typical one is a mean over about three near the potential's median. Energies over the free gas include the strain of making room in a cell of fixed volume, which a surface would spare, and which can outweigh the bonds' own energies in a dense film or for a large molecule. At a metal, Y usually ends among several cations, of which M is only one and needn't be the nearest, so a film's different bonds can give much the same products. In a silicate X may have no second Si, so that the reaction there cuts no bridge between two Si. These reactions missed our thin check against measurements: the lowest energies of reaction were about 1.1 eV (530%) too low, the measured ones lay between our lowest and typical ones, and one of three orders was wrong. In small molecules all four functionals put such tops about 0.2 eV (15%) under CCSD(T)'s, so their agreement doesn't bound the error. A typical value is also unsure by about 0.2 eV (11 to 27%), from the choice of bonds. In films with a metal, a harder search moved values by up to 0.4 eV (about half their size), and a large molecule's typical ones by far more."], "members": [{"member": "amorphous HfSiO₄", "note": "Of the 6 bonds studied, the molecule splits at another bond first at 2. M and X stay bonded. The path's stretches weren't all joined by saddles' own descents, so it may have a further hump.", "r²SCAN+rVV10": 0.08, "r²SCAN": 0.48, "rev-vdW-DF2": 0.09, "PBE0-D3(BJ)": 0.18}, {"member": "amorphous La₂Si₂O₇", "note": "Of the 4 bonds studied, the molecule falls apart with no barrier once it's put there at 2. The lowest start with no barrier lies about 1.4 eV over the free gas, in r²SCAN+rVV10."}, {"member": "amorphous SiOCN with 11% H", "r²SCAN+rVV10": 0.9, "r²SCAN": 1.25, "rev-vdW-DF2": 0.86, "PBE0-D3(BJ)": 0.9}, {"member": "amorphous SiO₂", "r²SCAN+rVV10": 1.0, "r²SCAN": 1.32, "rev-vdW-DF2": 0.95, "PBE0-D3(BJ)": 0.97}, {"member": "amorphous SiO₂ with one OH group to six Si", "r²SCAN+rVV10": 0.95, "r²SCAN": 1.26, "rev-vdW-DF2": 0.89, "PBE0-D3(BJ)": 0.95}, {"member": "amorphous Si₂N₂O", "note": "M and X stay bonded.", "r²SCAN+rVV10": 0.64, "r²SCAN": 1.08, "rev-vdW-DF2": 0.61, "PBE0-D3(BJ)": 0.53}, {"member": "amorphous silicon oxycarbide with 9% C and no H", "r²SCAN+rVV10": 0.45, "r²SCAN": 0.78, "rev-vdW-DF2": 0.44, "PBE0-D3(BJ)": 0.42}, {"member": "borophosphosilicate glass with three B and two P to 14 Si", "note": "With the gas taken from the path's start, the film relaxes to a form 0.16 eV over its first, so energies over the bare film may be too high by as much, and the barrier off by as much.", "r²SCAN+rVV10": 0.98, "r²SCAN": 1.35, "rev-vdW-DF2": 0.88, "PBE0-D3(BJ)": 0.99}, {"member": "fluorosilicate glass (SiOF) with 7% F", "r²SCAN+rVV10": 1.25, "r²SCAN": 1.59, "rev-vdW-DF2": 1.2, "PBE0-D3(BJ)": 1.25}, {"member": "organosilicate glass (SiCOH) with CH₂ as a quarter of its bridges", "r²SCAN+rVV10": 1.43, "r²SCAN": 1.74, "rev-vdW-DF2": 1.3, "PBE0-D3(BJ)": 1.41}, {"member": "organosilicate glass (SiCOH) with one methyl group to each Si", "r²SCAN+rVV10": 1.32, "r²SCAN": 1.6, "rev-vdW-DF2": 1.22, "PBE0-D3(BJ)": 1.27}, {"member": "organosilicate glass (SiCOH) with one methyl group to three Si", "r²SCAN+rVV10": 1.15, "r²SCAN": 1.43, "rev-vdW-DF2": 1.11, "PBE0-D3(BJ)": 1.12}, {"member": "organosilicate glass (SiCOH) with two methyl groups to three Si", "r²SCAN+rVV10": 1.38, "r²SCAN": 1.66, "rev-vdW-DF2": 1.32, "PBE0-D3(BJ)": 1.37}, {"member": "phosphosilicate glass with one P to eight Si", "r²SCAN+rVV10": 1.02, "r²SCAN": 1.34, "rev-vdW-DF2": 0.99, "PBE0-D3(BJ)": 1.03}, {"member": "porous organosilicate glass (SiCOH) with two methyl groups to three Si", "r²SCAN+rVV10": 1.42, "r²SCAN": 1.68, "rev-vdW-DF2": 1.34, "PBE0-D3(BJ)": 1.4}], "agreement": {"margin": 0.1, "all methods": {"on_each_member's_sign": {"agree": 13, "disagree": 0, "too_close_to_tell": 1}, "on_each_pair's_order": {"agree": 68, "disagree": 0, "too_close_to_tell": 23}}, "r²SCAN against r²SCAN+rVV10": {"on_each_member's_sign": {"agree": 13, "disagree": 0, "too_close_to_tell": 1}, "on_each_pair's_order": {"agree": 70, "disagree": 0, "too_close_to_tell": 21}, "mean_difference": 0.328, "mean_absolute_difference_as_percent_of_the_mean_size": 32.9, "mean_absolute_difference_in_changes_between_members_as_percent_of_their_mean_size": 13.0}, "rev-vdW-DF2 against r²SCAN+rVV10": {"on_each_member's_sign": {"agree": 13, "disagree": 0, "too_close_to_tell": 1}, "on_each_pair's_order": {"agree": 73, "disagree": 0, "too_close_to_tell": 18}, "mean_difference": -0.055, "mean_absolute_difference_as_percent_of_the_mean_size": 5.7, "mean_absolute_difference_in_changes_between_members_as_percent_of_their_mean_size": 9.9}, "PBE0-D3(BJ) against r²SCAN+rVV10": {"on_each_member's_sign": {"agree": 13, "disagree": 0, "too_close_to_tell": 1}, "on_each_pair's_order": {"agree": 74, "disagree": 0, "too_close_to_tell": 17}, "mean_difference": -0.0129, "mean_absolute_difference_as_percent_of_the_mean_size": 3.0, "mean_absolute_difference_in_changes_between_members_as_percent_of_their_mean_size": 10.5}}}, {"quantity": "the barrier at the bond with the lowest top, in eV", "methods_and_checks": ["Plane-wave PAW DFT in VASP 6.6.1, at Γ, in periodic amorphous cells with no surface, which a learned potential quenched or annealed and DFT relaxed. The learned potential PET-MAD searched the bonds, and r²SCAN+rVV10 repeated a few. The other methods are single points at its structures. A molecule H–Y splits across a bond M–X, to give M–Y and X–H. It reacts, with no second one to help it, and energies have no zero-point term. A top is a path's highest saddle, and its barrier counts from the lowest minimum found before it, inside the film. A lowest value is among the few bonds that DFT repeated, and a typical one is a mean over about three near the potential's median. Energies over the free gas include the strain of making room in a cell of fixed volume, which a surface would spare, and which can outweigh the bonds' own energies in a dense film or for a large molecule. At a metal, Y usually ends among several cations, of which M is only one and needn't be the nearest, so a film's different bonds can give much the same products. In a silicate X may have no second Si, so that the reaction there cuts no bridge between two Si. These reactions missed our thin check against measurements: the lowest energies of reaction were about 1.1 eV (530%) too low, the measured ones lay between our lowest and typical ones, and one of three orders was wrong. In small molecules all four functionals put such tops about 0.2 eV (15%) under CCSD(T)'s, so their agreement doesn't bound the error. A typical value is also unsure by about 0.2 eV (11 to 27%), from the choice of bonds. In films with a metal, a harder search moved values by up to 0.4 eV (about half their size), and a large molecule's typical ones by far more."], "members": [{"member": "amorphous HfSiO₄", "note": "Of the 6 bonds studied, the molecule splits at another bond first at 2. M and X stay bonded. The path's stretches weren't all joined by saddles' own descents, so it may have a further hump.", "r²SCAN+rVV10": 0.7, "r²SCAN": 0.71, "rev-vdW-DF2": 0.56, "PBE0-D3(BJ)": 0.83}, {"member": "amorphous La₂Si₂O₇", "note": "Of the 4 bonds studied, the molecule falls apart with no barrier once it's put there at 2."}, {"member": "amorphous SiOCN with 11% H", "r²SCAN+rVV10": 1.53, "r²SCAN": 1.56, "rev-vdW-DF2": 1.49, "PBE0-D3(BJ)": 1.57}, {"member": "amorphous SiO₂", "r²SCAN+rVV10": 1.41, "r²SCAN": 1.4, "rev-vdW-DF2": 1.26, "PBE0-D3(BJ)": 1.38}, {"member": "amorphous SiO₂ with one OH group to six Si", "r²SCAN+rVV10": 1.38, "r²SCAN": 1.37, "rev-vdW-DF2": 1.22, "PBE0-D3(BJ)": 1.38}, {"member": "amorphous Si₂N₂O", "note": "M and X stay bonded.", "r²SCAN+rVV10": 0.58, "r²SCAN": 0.58, "rev-vdW-DF2": 0.56, "PBE0-D3(BJ)": 0.6}, {"member": "amorphous silicon oxycarbide with 9% C and no H", "r²SCAN+rVV10": 0.94, "r²SCAN": 0.96, "rev-vdW-DF2": 0.92, "PBE0-D3(BJ)": 0.95}, {"member": "borophosphosilicate glass with three B and two P to 14 Si", "note": "With the gas taken from the path's start, the film relaxes to a form 0.16 eV over its first, so energies over the bare film may be too high by as much, and the barrier off by as much.", "r²SCAN+rVV10": 1.31, "r²SCAN": 1.35, "rev-vdW-DF2": 1.14, "PBE0-D3(BJ)": 1.32}, {"member": "fluorosilicate glass (SiOF) with 7% F", "r²SCAN+rVV10": 1.74, "r²SCAN": 1.77, "rev-vdW-DF2": 1.63}, {"member": "organosilicate glass (SiCOH) with CH₂ as a quarter of its bridges", "r²SCAN+rVV10": 1.59, "r²SCAN": 1.6, "rev-vdW-DF2": 1.39, "PBE0-D3(BJ)": 1.61}, {"member": "organosilicate glass (SiCOH) with one methyl group to each Si", "r²SCAN+rVV10": 1.75, "r²SCAN": 1.78, "rev-vdW-DF2": 1.66, "PBE0-D3(BJ)": 1.74}, {"member": "organosilicate glass (SiCOH) with one methyl group to three Si", "r²SCAN+rVV10": 1.58, "r²SCAN": 1.65, "rev-vdW-DF2": 1.58, "PBE0-D3(BJ)": 1.6}, {"member": "organosilicate glass (SiCOH) with two methyl groups to three Si", "r²SCAN+rVV10": 1.79, "r²SCAN": 1.8, "rev-vdW-DF2": 1.66, "PBE0-D3(BJ)": 1.78}, {"member": "phosphosilicate glass with one P to eight Si", "r²SCAN+rVV10": 1.36, "r²SCAN": 1.37, "rev-vdW-DF2": 1.26, "PBE0-D3(BJ)": 1.38}, {"member": "porous organosilicate glass (SiCOH) with two methyl groups to three Si", "r²SCAN+rVV10": 1.81, "r²SCAN": 1.86, "rev-vdW-DF2": 1.71, "PBE0-D3(BJ)": 1.81}]}, {"quantity": "the lowest energy of reaction, in eV", "methods_and_checks": ["Plane-wave PAW DFT in VASP 6.6.1, at Γ, in periodic amorphous cells with no surface, which a learned potential quenched or annealed and DFT relaxed. The learned potential PET-MAD searched the bonds, and r²SCAN+rVV10 repeated a few. The other methods are single points at its structures. A molecule H–Y splits across a bond M–X, to give M–Y and X–H. It reacts, with no second one to help it, and energies have no zero-point term. A top is a path's highest saddle, and its barrier counts from the lowest minimum found before it, inside the film. A lowest value is among the few bonds that DFT repeated, and a typical one is a mean over about three near the potential's median. Energies over the free gas include the strain of making room in a cell of fixed volume, which a surface would spare, and which can outweigh the bonds' own energies in a dense film or for a large molecule. At a metal, Y usually ends among several cations, of which M is only one and needn't be the nearest, so a film's different bonds can give much the same products. In a silicate X may have no second Si, so that the reaction there cuts no bridge between two Si. These reactions missed our thin check against measurements: the lowest energies of reaction were about 1.1 eV (530%) too low, the measured ones lay between our lowest and typical ones, and one of three orders was wrong. In small molecules all four functionals put such tops about 0.2 eV (15%) under CCSD(T)'s, so their agreement doesn't bound the error. A typical value is also unsure by about 0.2 eV (11 to 27%), from the choice of bonds. In films with a metal, a harder search moved values by up to 0.4 eV (about half their size), and a large molecule's typical ones by far more."], "members": [{"member": "amorphous HfSiO₄", "note": "M and X stay bonded.", "r²SCAN+rVV10": -0.25, "r²SCAN": 0.15, "rev-vdW-DF2": -0.11, "PBE0-D3(BJ)": -0.4}, {"member": "amorphous La₂Si₂O₇", "note": "M and X stay bonded.", "r²SCAN+rVV10": 0.59, "r²SCAN": 1.03, "rev-vdW-DF2": 0.63, "PBE0-D3(BJ)": 0.41}, {"member": "amorphous SiOCN with 11% H", "r²SCAN+rVV10": -0.25, "r²SCAN": 0.11, "rev-vdW-DF2": 0.02, "PBE0-D3(BJ)": -0.45}, {"member": "amorphous SiO₂", "r²SCAN+rVV10": -0.04, "r²SCAN": 0.25, "rev-vdW-DF2": 0.01, "PBE0-D3(BJ)": -0.14}, {"member": "amorphous SiO₂ with one OH group to six Si", "r²SCAN+rVV10": 0.14, "r²SCAN": 0.47, "rev-vdW-DF2": 0.04, "PBE0-D3(BJ)": 0.1}, {"member": "amorphous Si₂N₂O", "note": "M and X stay bonded.", "r²SCAN+rVV10": -0.05, "r²SCAN": 0.4, "rev-vdW-DF2": 0.01, "PBE0-D3(BJ)": -0.24}, {"member": "amorphous silicon oxycarbide with 9% C and no H", "r²SCAN+rVV10": -0.9, "r²SCAN": -0.63, "rev-vdW-DF2": -0.61, "PBE0-D3(BJ)": -1.1}, {"member": "borophosphosilicate glass with three B and two P to 14 Si", "r²SCAN+rVV10": 0.06, "r²SCAN": 0.4, "rev-vdW-DF2": 0.15, "PBE0-D3(BJ)": 0.02}, {"member": "fluorosilicate glass (SiOF) with 7% F", "r²SCAN+rVV10": 0.1, "r²SCAN": 0.39, "rev-vdW-DF2": -0.01, "PBE0-D3(BJ)": 0.06}, {"member": "organosilicate glass (SiCOH) with CH₂ as a quarter of its bridges", "r²SCAN+rVV10": 0.33, "r²SCAN": 0.61, "rev-vdW-DF2": 0.28, "PBE0-D3(BJ)": 0.26}, {"member": "organosilicate glass (SiCOH) with one methyl group to each Si", "r²SCAN+rVV10": 0.05, "r²SCAN": 0.3, "rev-vdW-DF2": 0.03, "PBE0-D3(BJ)": -0.02}, {"member": "organosilicate glass (SiCOH) with one methyl group to three Si", "r²SCAN+rVV10": -0.02, "r²SCAN": 0.19, "rev-vdW-DF2": -0.05, "PBE0-D3(BJ)": -0.14}, {"member": "organosilicate glass (SiCOH) with two methyl groups to three Si", "r²SCAN+rVV10": 0.15, "r²SCAN": 0.44, "rev-vdW-DF2": 0.15, "PBE0-D3(BJ)": 0.12}, {"member": "phosphosilicate glass with one P to eight Si", "r²SCAN+rVV10": 0.07, "r²SCAN": 0.38, "rev-vdW-DF2": 0.11, "PBE0-D3(BJ)": 0.02}, {"member": "porous organosilicate glass (SiCOH) with two methyl groups to three Si", "r²SCAN+rVV10": 0.17, "r²SCAN": 0.36, "rev-vdW-DF2": 0.11, "PBE0-D3(BJ)": 0.08}], "agreement": {"margin": 0.1, "all methods": {"on_each_member's_sign": {"agree": 4, "disagree": 5, "too_close_to_tell": 6}, "on_each_pair's_order": {"agree": 51, "disagree": 0, "too_close_to_tell": 54}}, "r²SCAN against r²SCAN+rVV10": {"on_each_member's_sign": {"agree": 6, "disagree": 2, "too_close_to_tell": 7}, "on_each_pair's_order": {"agree": 65, "disagree": 0, "too_close_to_tell": 40}, "mean_difference": 0.313, "mean_absolute_difference_as_percent_of_the_mean_size": 148.3, "mean_absolute_difference_in_changes_between_members_as_percent_of_their_mean_size": 26.1}, "rev-vdW-DF2 against r²SCAN+rVV10": {"on_each_member's_sign": {"agree": 6, "disagree": 0, "too_close_to_tell": 9}, "on_each_pair's_order": {"agree": 54, "disagree": 0, "too_close_to_tell": 51}, "mean_difference": 0.0407, "mean_absolute_difference_as_percent_of_the_mean_size": 42.6, "mean_absolute_difference_in_changes_between_members_as_percent_of_their_mean_size": 39.9}, "PBE0-D3(BJ) against r²SCAN+rVV10": {"on_each_member's_sign": {"agree": 6, "disagree": 0, "too_close_to_tell": 9}, "on_each_pair's_order": {"agree": 74, "disagree": 0, "too_close_to_tell": 31}, "mean_difference": -0.105, "mean_absolute_difference_as_percent_of_the_mean_size": 49.5, "mean_absolute_difference_in_changes_between_members_as_percent_of_their_mean_size": 22.1}}}, {"quantity": "a typical top over the free gas, in eV", "methods_and_checks": ["Plane-wave PAW DFT in VASP 6.6.1, at Γ, in periodic amorphous cells with no surface, which a learned potential quenched or annealed and DFT relaxed. The learned potential PET-MAD searched the bonds, and r²SCAN+rVV10 repeated a few. The other methods are single points at its structures. A molecule H–Y splits across a bond M–X, to give M–Y and X–H. It reacts, with no second one to help it, and energies have no zero-point term. A top is a path's highest saddle, and its barrier counts from the lowest minimum found before it, inside the film. A lowest value is among the few bonds that DFT repeated, and a typical one is a mean over about three near the potential's median. Energies over the free gas include the strain of making room in a cell of fixed volume, which a surface would spare, and which can outweigh the bonds' own energies in a dense film or for a large molecule. At a metal, Y usually ends among several cations, of which M is only one and needn't be the nearest, so a film's different bonds can give much the same products. In a silicate X may have no second Si, so that the reaction there cuts no bridge between two Si. These reactions missed our thin check against measurements: the lowest energies of reaction were about 1.1 eV (530%) too low, the measured ones lay between our lowest and typical ones, and one of three orders was wrong. In small molecules all four functionals put such tops about 0.2 eV (15%) under CCSD(T)'s, so their agreement doesn't bound the error. A typical value is also unsure by about 0.2 eV (11 to 27%), from the choice of bonds. In films with a metal, a harder search moved values by up to 0.4 eV (about half their size), and a large molecule's typical ones by far more."], "members": [{"member": "amorphous HfSiO₄", "note": "It's over 2 bonds. Of the 3 typical bonds studied, the molecule splits at another bond first at 1. A doubt at one of them: The path's own end is only 0.10 eV under its top, so the way on to the products' lowest form may pass higher.", "r²SCAN+rVV10": 2.25, "r²SCAN": 2.66, "rev-vdW-DF2": 2.24, "PBE0-D3(BJ)": 2.17}, {"member": "amorphous La₂Si₂O₇", "note": "It's over 1 bond. The potential found a path of this reaction's own at only 2 of 24 random bonds. The path's stretches weren't all joined by saddles' own descents, so it may have a further hump.", "r²SCAN+rVV10": 2.42, "r²SCAN": 2.84, "rev-vdW-DF2": 2.41, "PBE0-D3(BJ)": 2.2}, {"member": "amorphous SiOCN with 11% H", "note": "It's over 3 bonds. M and X stay bonded at 3 of them.", "r²SCAN+rVV10": 2.52, "r²SCAN": 2.89, "rev-vdW-DF2": 2.43, "PBE0-D3(BJ)": 2.44}, {"member": "amorphous SiO₂", "note": "It's over 3 bonds.", "r²SCAN+rVV10": 1.99, "r²SCAN": 2.34, "rev-vdW-DF2": 1.87, "PBE0-D3(BJ)": 2.0}, {"member": "amorphous SiO₂ with one OH group to six Si", "note": "It's over 3 bonds. M and X stay bonded at 1 of them.", "r²SCAN+rVV10": 2.21, "r²SCAN": 2.57, "rev-vdW-DF2": 2.09, "PBE0-D3(BJ)": 2.21}, {"member": "amorphous Si₂N₂O", "note": "It's over 3 bonds. M and X stay bonded at 2 of them. A doubt at one of them: The path's stretches weren't all joined by saddles' own descents, so it may have a further hump.", "r²SCAN+rVV10": 3.59, "r²SCAN": 4.02, "rev-vdW-DF2": 3.54, "PBE0-D3(BJ)": 3.26}, {"member": "amorphous silicon oxycarbide with 9% C and no H", "note": "It's over 3 bonds. A doubt at one of them: The path's stretches weren't all joined by saddles' own descents, so it may have a further hump.", "r²SCAN+rVV10": 2.41, "r²SCAN": 2.77, "rev-vdW-DF2": 2.37, "PBE0-D3(BJ)": 2.26}, {"member": "borophosphosilicate glass with three B and two P to 14 Si", "note": "It's over 3 bonds.", "r²SCAN+rVV10": 2.18, "r²SCAN": 2.54, "rev-vdW-DF2": 2.16, "PBE0-D3(BJ)": 2.15}, {"member": "fluorosilicate glass (SiOF) with 7% F", "note": "It's over 3 bonds. M and X stay bonded at 1 of them.", "r²SCAN+rVV10": 2.11, "r²SCAN": 2.44, "rev-vdW-DF2": 2.0, "PBE0-D3(BJ)": 2.11}, {"member": "organosilicate glass (SiCOH) with CH₂ as a quarter of its bridges", "note": "It's over 3 bonds. M and X stay bonded at 1 of them.", "r²SCAN+rVV10": 2.24, "r²SCAN": 2.57, "rev-vdW-DF2": 2.11, "PBE0-D3(BJ)": 2.19}, {"member": "organosilicate glass (SiCOH) with one methyl group to each Si", "note": "It's over 3 bonds. A doubt at one of them: The path's stretches weren't all joined by saddles' own descents, so it may have a further hump.", "r²SCAN+rVV10": 1.73, "r²SCAN": 2.05, "rev-vdW-DF2": 1.69, "PBE0-D3(BJ)": 1.71}, {"member": "organosilicate glass (SiCOH) with one methyl group to three Si", "note": "It's over 3 bonds. M and X stay bonded at 1 of them.", "r²SCAN+rVV10": 2.04, "r²SCAN": 2.36, "rev-vdW-DF2": 1.96, "PBE0-D3(BJ)": 2.04}, {"member": "organosilicate glass (SiCOH) with two methyl groups to three Si", "note": "It's over 3 bonds.", "r²SCAN+rVV10": 1.89, "r²SCAN": 2.2, "rev-vdW-DF2": 1.84, "PBE0-D3(BJ)": 1.89}, {"member": "phosphosilicate glass with one P to eight Si", "note": "It's over 3 bonds.", "r²SCAN+rVV10": 2.31, "r²SCAN": 2.67, "rev-vdW-DF2": 2.19, "PBE0-D3(BJ)": 2.33}, {"member": "porous organosilicate glass (SiCOH) with two methyl groups to three Si", "note": "It's over 3 bonds.", "r²SCAN+rVV10": 1.85, "r²SCAN": 2.06, "rev-vdW-DF2": 1.76, "PBE0-D3(BJ)": 1.83}], "agreement": {"margin": 0.1, "all methods": {"on_each_member's_sign": {"agree": 15, "disagree": 0}, "on_each_pair's_order": {"agree": 72, "disagree": 1, "too_close_to_tell": 32}}, "r²SCAN against r²SCAN+rVV10": {"on_each_member's_sign": {"agree": 15, "disagree": 0}, "on_each_pair's_order": {"agree": 85, "disagree": 0, "too_close_to_tell": 20}, "mean_difference": 0.349, "mean_absolute_difference_as_percent_of_the_mean_size": 15.5, "mean_absolute_difference_in_changes_between_members_as_percent_of_their_mean_size": 13.4}, "rev-vdW-DF2 against r²SCAN+rVV10": {"on_each_member's_sign": {"agree": 15, "disagree": 0}, "on_each_pair's_order": {"agree": 84, "disagree": 0, "too_close_to_tell": 21}, "mean_difference": -0.072, "mean_absolute_difference_as_percent_of_the_mean_size": 3.2, "mean_absolute_difference_in_changes_between_members_as_percent_of_their_mean_size": 11.8}, "PBE0-D3(BJ) against r²SCAN+rVV10": {"on_each_member's_sign": {"agree": 15, "disagree": 0}, "on_each_pair's_order": {"agree": 76, "disagree": 1, "too_close_to_tell": 28}, "mean_difference": -0.0633, "mean_absolute_difference_as_percent_of_the_mean_size": 3.0, "mean_absolute_difference_in_changes_between_members_as_percent_of_their_mean_size": 23.3}}}, {"quantity": "a typical barrier, in eV", "methods_and_checks": ["Plane-wave PAW DFT in VASP 6.6.1, at Γ, in periodic amorphous cells with no surface, which a learned potential quenched or annealed and DFT relaxed. The learned potential PET-MAD searched the bonds, and r²SCAN+rVV10 repeated a few. The other methods are single points at its structures. A molecule H–Y splits across a bond M–X, to give M–Y and X–H. It reacts, with no second one to help it, and energies have no zero-point term. A top is a path's highest saddle, and its barrier counts from the lowest minimum found before it, inside the film. A lowest value is among the few bonds that DFT repeated, and a typical one is a mean over about three near the potential's median. Energies over the free gas include the strain of making room in a cell of fixed volume, which a surface would spare, and which can outweigh the bonds' own energies in a dense film or for a large molecule. At a metal, Y usually ends among several cations, of which M is only one and needn't be the nearest, so a film's different bonds can give much the same products. In a silicate X may have no second Si, so that the reaction there cuts no bridge between two Si. These reactions missed our thin check against measurements: the lowest energies of reaction were about 1.1 eV (530%) too low, the measured ones lay between our lowest and typical ones, and one of three orders was wrong. In small molecules all four functionals put such tops about 0.2 eV (15%) under CCSD(T)'s, so their agreement doesn't bound the error. A typical value is also unsure by about 0.2 eV (11 to 27%), from the choice of bonds. In films with a metal, a harder search moved values by up to 0.4 eV (about half their size), and a large molecule's typical ones by far more."], "members": [{"member": "amorphous HfSiO₄", "note": "It's over 2 bonds. Of the 3 typical bonds studied, the molecule splits at another bond first at 1. A doubt at one of them: The path's own end is only 0.10 eV under its top, so the way on to the products' lowest form may pass higher.", "r²SCAN+rVV10": 2.27, "r²SCAN": 2.27, "rev-vdW-DF2": 2.12, "PBE0-D3(BJ)": 2.23}, {"member": "amorphous La₂Si₂O₇", "note": "It's over 1 bond. The potential found a path of this reaction's own at only 2 of 24 random bonds. The path's stretches weren't all joined by saddles' own descents, so it may have a further hump.", "r²SCAN+rVV10": 1.01, "r²SCAN": 1.04, "rev-vdW-DF2": 0.85, "PBE0-D3(BJ)": 1.06}, {"member": "amorphous SiOCN with 11% H", "note": "It's over 3 bonds. M and X stay bonded at 3 of them.", "r²SCAN+rVV10": 2.51, "r²SCAN": 2.53, "rev-vdW-DF2": 2.34, "PBE0-D3(BJ)": 2.49}, {"member": "amorphous SiO₂", "note": "It's over 3 bonds.", "r²SCAN+rVV10": 2.09, "r²SCAN": 2.09, "rev-vdW-DF2": 1.87, "PBE0-D3(BJ)": 2.09}, {"member": "amorphous SiO₂ with one OH group to six Si", "note": "It's over 3 bonds. M and X stay bonded at 1 of them.", "r²SCAN+rVV10": 2.36, "r²SCAN": 2.38, "rev-vdW-DF2": 2.17, "PBE0-D3(BJ)": 2.35}, {"member": "amorphous Si₂N₂O", "note": "It's over 3 bonds. M and X stay bonded at 2 of them. A doubt at one of them: The path's stretches weren't all joined by saddles' own descents, so it may have a further hump.", "r²SCAN+rVV10": 2.31, "r²SCAN": 2.31, "rev-vdW-DF2": 2.24, "PBE0-D3(BJ)": 2.29}, {"member": "amorphous silicon oxycarbide with 9% C and no H", "note": "It's over 3 bonds. A doubt at one of them: The path's stretches weren't all joined by saddles' own descents, so it may have a further hump.", "r²SCAN+rVV10": 2.88, "r²SCAN": 2.94, "rev-vdW-DF2": 2.83, "PBE0-D3(BJ)": 2.77}, {"member": "borophosphosilicate glass with three B and two P to 14 Si", "note": "It's over 3 bonds.", "r²SCAN+rVV10": 2.01, "r²SCAN": 2.01, "rev-vdW-DF2": 1.86, "PBE0-D3(BJ)": 1.98}, {"member": "fluorosilicate glass (SiOF) with 7% F", "note": "It's over 3 bonds. M and X stay bonded at 1 of them.", "r²SCAN+rVV10": 2.33, "r²SCAN": 2.34, "rev-vdW-DF2": 2.15, "PBE0-D3(BJ)": 2.29}, {"member": "organosilicate glass (SiCOH) with CH₂ as a quarter of its bridges", "note": "It's over 3 bonds. M and X stay bonded at 1 of them.", "r²SCAN+rVV10": 2.47, "r²SCAN": 2.52, "rev-vdW-DF2": 2.33, "PBE0-D3(BJ)": 2.46}, {"member": "organosilicate glass (SiCOH) with one methyl group to each Si", "note": "It's over 3 bonds. A doubt at one of them: The path's stretches weren't all joined by saddles' own descents, so it may have a further hump.", "r²SCAN+rVV10": 2.02, "r²SCAN": 2.06, "rev-vdW-DF2": 1.96, "PBE0-D3(BJ)": 2.01}, {"member": "organosilicate glass (SiCOH) with one methyl group to three Si", "note": "It's over 3 bonds. M and X stay bonded at 1 of them.", "r²SCAN+rVV10": 2.33, "r²SCAN": 2.38, "rev-vdW-DF2": 2.19, "PBE0-D3(BJ)": 2.34}, {"member": "organosilicate glass (SiCOH) with two methyl groups to three Si", "note": "It's over 3 bonds.", "r²SCAN+rVV10": 2.14, "r²SCAN": 2.18, "rev-vdW-DF2": 2.04, "PBE0-D3(BJ)": 2.16}, {"member": "phosphosilicate glass with one P to eight Si", "note": "It's over 3 bonds.", "r²SCAN+rVV10": 2.0, "r²SCAN": 2.0, "rev-vdW-DF2": 1.77, "PBE0-D3(BJ)": 2.02}, {"member": "porous organosilicate glass (SiCOH) with two methyl groups to three Si", "note": "It's over 3 bonds.", "r²SCAN+rVV10": 2.2, "r²SCAN": 2.24, "rev-vdW-DF2": 2.11, "PBE0-D3(BJ)": 2.21}], "agreement": {"margin": 0.1, "all methods": {"on_each_member's_sign": {"agree": 15, "disagree": 0}, "on_each_pair's_order": {"agree": 77, "disagree": 0, "too_close_to_tell": 28}}, "r²SCAN against r²SCAN+rVV10": {"on_each_member's_sign": {"agree": 15, "disagree": 0}, "on_each_pair's_order": {"agree": 82, "disagree": 0, "too_close_to_tell": 23}, "mean_difference": 0.024, "mean_absolute_difference_as_percent_of_the_mean_size": 1.1, "mean_absolute_difference_in_changes_between_members_as_percent_of_their_mean_size": 6.3}, "rev-vdW-DF2 against r²SCAN+rVV10": {"on_each_member's_sign": {"agree": 15, "disagree": 0}, "on_each_pair's_order": {"agree": 78, "disagree": 0, "too_close_to_tell": 27}, "mean_difference": -0.14, "mean_absolute_difference_as_percent_of_the_mean_size": 6.4, "mean_absolute_difference_in_changes_between_members_as_percent_of_their_mean_size": 16.4}, "PBE0-D3(BJ) against r²SCAN+rVV10": {"on_each_member's_sign": {"agree": 15, "disagree": 0}, "on_each_pair's_order": {"agree": 82, "disagree": 0, "too_close_to_tell": 23}, "mean_difference": -0.012, "mean_absolute_difference_as_percent_of_the_mean_size": 1.2, "mean_absolute_difference_in_changes_between_members_as_percent_of_their_mean_size": 9.8}}}, {"quantity": "a typical energy of reaction, in eV", "methods_and_checks": ["Plane-wave PAW DFT in VASP 6.6.1, at Γ, in periodic amorphous cells with no surface, which a learned potential quenched or annealed and DFT relaxed. The learned potential PET-MAD searched the bonds, and r²SCAN+rVV10 repeated a few. The other methods are single points at its structures. A molecule H–Y splits across a bond M–X, to give M–Y and X–H. It reacts, with no second one to help it, and energies have no zero-point term. A top is a path's highest saddle, and its barrier counts from the lowest minimum found before it, inside the film. A lowest value is among the few bonds that DFT repeated, and a typical one is a mean over about three near the potential's median. Energies over the free gas include the strain of making room in a cell of fixed volume, which a surface would spare, and which can outweigh the bonds' own energies in a dense film or for a large molecule. At a metal, Y usually ends among several cations, of which M is only one and needn't be the nearest, so a film's different bonds can give much the same products. In a silicate X may have no second Si, so that the reaction there cuts no bridge between two Si. These reactions missed our thin check against measurements: the lowest energies of reaction were about 1.1 eV (530%) too low, the measured ones lay between our lowest and typical ones, and one of three orders was wrong. In small molecules all four functionals put such tops about 0.2 eV (15%) under CCSD(T)'s, so their agreement doesn't bound the error. A typical value is also unsure by about 0.2 eV (11 to 27%), from the choice of bonds. In films with a metal, a harder search moved values by up to 0.4 eV (about half their size), and a large molecule's typical ones by far more."], "members": [{"member": "amorphous HfSiO₄", "note": "It's over 3 bonds.", "r²SCAN+rVV10": 1.32, "r²SCAN": 1.74, "rev-vdW-DF2": 1.35, "PBE0-D3(BJ)": 1.24}, {"member": "amorphous La₂Si₂O₇", "note": "It's over 1 bond. The potential found a path of this reaction's own at only 2 of 24 random bonds.", "r²SCAN": 2.11, "rev-vdW-DF2": 1.86, "PBE0-D3(BJ)": 1.4}, {"member": "amorphous SiOCN with 11% H", "note": "It's over 3 bonds. M and X stay bonded at 3 of them.", "r²SCAN+rVV10": 2.05, "r²SCAN": 2.43, "rev-vdW-DF2": 1.98, "PBE0-D3(BJ)": 1.92}, {"member": "amorphous SiO₂", "note": "It's over 3 bonds.", "r²SCAN+rVV10": 1.44, "r²SCAN": 1.79, "rev-vdW-DF2": 1.36, "PBE0-D3(BJ)": 1.39}, {"member": "amorphous SiO₂ with one OH group to six Si", "note": "It's over 3 bonds. M and X stay bonded at 1 of them.", "r²SCAN+rVV10": 1.5, "r²SCAN": 1.85, "rev-vdW-DF2": 1.44, "PBE0-D3(BJ)": 1.45}, {"member": "amorphous Si₂N₂O", "note": "It's over 3 bonds. M and X stay bonded at 2 of them.", "r²SCAN+rVV10": 2.63, "r²SCAN": 3.07, "rev-vdW-DF2": 2.6, "PBE0-D3(BJ)": 2.29}, {"member": "amorphous silicon oxycarbide with 9% C and no H", "note": "It's over 3 bonds.", "r²SCAN+rVV10": 1.54, "r²SCAN": 1.88, "rev-vdW-DF2": 1.65, "PBE0-D3(BJ)": 1.29}, {"member": "borophosphosilicate glass with three B and two P to 14 Si", "note": "It's over 3 bonds.", "r²SCAN+rVV10": 1.37, "r²SCAN": 1.73, "rev-vdW-DF2": 1.38, "PBE0-D3(BJ)": 1.34}, {"member": "fluorosilicate glass (SiOF) with 7% F", "note": "It's over 3 bonds. M and X stay bonded at 1 of them.", "r²SCAN+rVV10": 1.23, "r²SCAN": 1.56, "rev-vdW-DF2": 1.16, "PBE0-D3(BJ)": 1.21}, {"member": "organosilicate glass (SiCOH) with CH₂ as a quarter of its bridges", "note": "It's over 3 bonds. M and X stay bonded at 1 of them.", "r²SCAN+rVV10": 1.69, "r²SCAN": 2.03, "rev-vdW-DF2": 1.57, "PBE0-D3(BJ)": 1.64}, {"member": "organosilicate glass (SiCOH) with one methyl group to each Si", "note": "It's over 3 bonds.", "r²SCAN+rVV10": 0.85, "r²SCAN": 1.17, "rev-vdW-DF2": 0.85, "PBE0-D3(BJ)": 0.81}, {"member": "organosilicate glass (SiCOH) with one methyl group to three Si", "note": "It's over 3 bonds. M and X stay bonded at 1 of them.", "r²SCAN+rVV10": 1.32, "r²SCAN": 1.64, "rev-vdW-DF2": 1.3, "PBE0-D3(BJ)": 1.27}, {"member": "organosilicate glass (SiCOH) with two methyl groups to three Si", "note": "It's over 3 bonds.", "r²SCAN+rVV10": 0.76, "r²SCAN": 1.08, "rev-vdW-DF2": 0.79, "PBE0-D3(BJ)": 0.72}, {"member": "phosphosilicate glass with one P to eight Si", "note": "It's over 3 bonds.", "r²SCAN+rVV10": 1.28, "r²SCAN": 1.64, "rev-vdW-DF2": 1.25, "PBE0-D3(BJ)": 1.25}, {"member": "porous organosilicate glass (SiCOH) with two methyl groups to three Si", "note": "It's over 3 bonds.", "r²SCAN+rVV10": 0.82, "r²SCAN": 1.07, "rev-vdW-DF2": 0.8, "PBE0-D3(BJ)": 0.78}]}]}